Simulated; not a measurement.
{"material": "amorphous SiO₂/largely crystalline HfO₂ with an oxide layer of 50% B and 50% Zr", "family": "dipole layers between amorphous silica and largely crystalline hafnia", "design": {"dopant": "B", "codopant": "Zr", "share": 50}, "added_cations_1e14_per_cm2": {"B": 3.63, "Zr": 3.63}, "method": "Learned potentials made this structure. NEP89 quenched the two films, and PET-MAD relaxed them, and then, with every mass set to 25 u, melted the middle of the stack at 5000 K, held it at 3200 K for 4.5 ps, cooled it to 1400 K in 9 ps and then to 100 K, and relaxed it. r²SCAN at 500 eV (PAW, Γ point, dipole correction) then relaxed it for up to 12 steps, towards 0.12 eV/Å. Atoms tagged 0 stayed where the potentials put them, and those tagged 2 moved as one body. The undoped stacks' and crystalline oxides' values were calculated beforehand in the DFT code, with the same PAW files. A threshold shift is the vacuum step of a blank, which is the same stack with a layer of HfO₂, less this stack's.", "check_against_measurements": "This method missed its check: for six elements, differences between mean shifts were 0.32 V off, where 0.25 was allowed and predicting no change gives 0.44. That supports a large change's direction, and not its size. The other quantities are unchecked. No measured shift was compared for B. No measured shift was compared for Zr.", "limits": "There is no silicon channel, gate metal or fixed charge, and the layer was put at the interface by hand. The potentials have no explicit long-range electrostatics. PET-MAD's energies favour large dipoles more than r²SCAN's do, so it probably exaggerates differences between layers. The slab's free faces can set its gap. The melt's height is fixed by an assumed volume for each oxide, which the added thickness mostly repeats.", "note": "This is one small glass. Its step scatters from glass to glass by 0.6 to 1.2 V, depending on the layer, so only the mean of many is a prediction. A state's shares are as the DFT code divides it among the atoms, and another division would give other shares.", "zero_of_the_shifts": "The blank only adds HfO₂ to HfO₂, which should shift nothing, yet its vacuum step lies 0.26 ± 0.05 V from that of the stack with no layer, for an unknown cause. So the zero of these shifts is unsure by about that much, and those from the blank were mostly more negative than the measured ones. This layer's mean shift is negative from the blank and positive from the stack with no layer, so the calculation doesn't show which way it moves a threshold.", "threshold_shift_of_all_cells_V": {"mean": -0.126, "standard_error": 0.064, "cells": 127, "mean_from_the_stack_with_no_layer": 0.138}, "r2SCAN": {"vacuum_step_hafnia_less_silica_eV": -1.318, "slab_gap_eV": 4.341, "highest_filled_state_shares": {"O": 0.95, "Si": 0.0, "Hf": 0.05, "B": 0.0, "Zr": 0.0}, "lowest_empty_state_shares": {"O": 0.38, "Si": 0.0, "Hf": 0.31, "B": 0.0, "Zr": 0.31}, "threshold_shift_V": -0.342, "largest_force_left_eV_per_angstrom": 0.099, "dopants": {"B": {"effective_coordination_number": 2.98, "oxygen_bond_angstrom": 1.377, "share_of_its_oxygens_on_Si": 0.27, "share_of_its_oxygens_on_Hf": 0.36}, "Zr": {"effective_coordination_number": 4.34, "oxygen_bond_angstrom": 2.029, "share_of_its_oxygens_on_Si": 0.18, "share_of_its_oxygens_on_Hf": 0.59}}, "Si_O_Si_bridges": 45, "oxygens_on_one_Si": 6, "O_O_bonds": 0}, "structure_from_the_learned_potentials": {"cell_angstrom": [10.5, 10.5, 29.0], "elements": "O O O O O O Si O O O O Si O Si O O O O O O Si Si O O O Si O O Si Si O O Si O O O Si Si O O O Si O Si O Si O O O O O Si Si Si O O Si Si O Si O Si O Si O O O Si O O O Si O Hf Hf O O Hf O Hf Hf O O Hf O O Hf O O O O O Hf Hf Hf O O O O O O Hf O Hf O O O Hf O Hf O Hf Hf Hf O O Hf O O O O O O Hf O O O O O O O O Hf O O O Hf Hf O O Hf Hf O O O B O O Zr Zr O B O B O O O Zr O Zr B O O O O O", "tags": "0111001010010010101010111001010000101100101101000110011100100100110111011222112211222222211111112221222212221112211111212111122211211221212221111111111111111111111111", "positions_angstrom": [[5.513, 0.102, 5.666], [9.542, 0.988, 10.063], [9.366, 4.567, 12.685], [6.315, 7.01, 10.388], [1.048, 9.253, 6.43], [4.401, 6.578, 8.554], [4.338, 3.406, 9.763], [0.268, 1.223, 5.625], [5.675, 0.709, 12.639], [9.171, 1.807, 7.611], [7.974, 6.078, 5.497], [4.507, 1.793, 12.316], [6.774, 4.021, 6.475], [9.333, 6.546, 8.239], [8.223, 0.059, 12.096], [2.059, 8.61, 8.743], [9.895, 9.095, 10.562], [5.366, 3.629, 8.557], [9.502, 6.648, 9.896], [2.837, 3.448, 9.117], [5.144, 7.643, 9.466], [8.251, 4.642, 6.275], [4.655, 4.602, 10.809], [9.886, 7.662, 12.659], [4.779, 3.254, 13.038], [6.03, 10.327, 8.68], [4.247, 4.987, 6.512], [6.386, 10.444, 10.251], [10.263, 1.562, 8.764], [2.41, 8.431, 10.313], [8.074, 7.434, 7.684], [4.642, 2.486, 6.258], [9.298, 1.867, 5.991], [9.106, 3.44, 5.554], [0.341, 0.398, 12.366], [2.879, 0.58, 6.165], [6.663, 10.21, 11.841], [0.471, 4.283, 13.032], [4.71, 0.629, 8.139], [7.489, 8.835, 5.57], [3.071, 1.18, 12.812], [4.408, 0.924, 6.55], [1.364, 7.342, 10.907], [1.873, 0.652, 11.832], [7.22, 0.104, 7.627], [5.426, 4.522, 12.226], [5.75, 8.758, 8.443], [9.016, 5.047, 7.665], [2.831, 7.26, 6.609], [1.771, 1.744, 10.685], [2.312, 9.78, 11.159], [1.318, 0.357, 6.545], [1.547, 7.996, 7.336], [1.514, 3.241, 10.162], [0.634, 2.933, 13.929], [1.223, 4.143, 11.525], [7.268, 7.373, 6.25], [4.265, 6.544, 6.932], [6.445, 8.653, 12.381], [5.257, 3.793, 6.944], [1.049, 0.831, 8.082], [6.385, 7.074, 12.0], [5.643, 7.14, 6.29], [7.098, 10.354, 6.015], [4.542, 2.076, 10.702], [3.995, 8.117, 10.504], [0.276, 7.023, 7.618], [9.639, 10.495, 11.318], [5.299, 6.084, 12.725], [0.24, 3.093, 9.197], [8.124, 0.929, 5.353], [10.245, 7.587, 11.073], [2.206, 4.799, 19.988], [0.486, 1.914, 23.216], [0.487, 7.169, 23.215], [5.739, 3.067, 23.638], [2.489, 8.14, 15.321], [5.608, 3.438, 18.364], [9.241, 8.318, 23.639], [9.238, 9.754, 22.111], [0.546, 0.663, 19.495], [9.217, 9.966, 19.938], [2.232, 8.316, 23.641], [7.486, 7.17, 23.22], [7.486, 0.664, 21.63], [3.986, 0.664, 21.628], [2.237, 4.503, 22.118], [5.737, 8.318, 23.647], [9.237, 5.876, 23.588], [5.842, 4.759, 19.99], [5.717, 10.024, 19.972], [5.797, 7.371, 19.878], [5.772, 8.758, 18.378], [2.224, 9.2, 16.982], [7.528, 0.844, 19.531], [9.54, 7.965, 16.055], [7.49, 3.391, 21.823], [3.987, 5.916, 21.633], [0.49, 5.907, 21.635], [7.476, 9.973, 17.99], [0.488, 3.381, 21.826], [3.986, 7.167, 23.219], [5.734, 0.626, 23.585], [2.236, 9.752, 22.11], [9.066, 2.931, 16.263], [0.487, 8.631, 21.816], [2.24, 5.874, 23.589], [5.738, 4.507, 22.114], [7.402, 2.303, 17.763], [3.895, 0.792, 19.512], [7.083, 6.742, 15.036], [5.736, 9.755, 22.115], [9.241, 4.505, 22.117], [7.506, 6.108, 19.483], [7.124, 4.919, 17.794], [9.442, 7.196, 19.232], [2.305, 3.48, 18.352], [7.31, 7.453, 17.799], [2.235, 3.063, 23.646], [9.3, 1.957, 19.552], [3.987, 3.39, 21.829], [9.663, 0.454, 15.259], [0.523, 4.692, 18.079], [4.063, 6.27, 19.591], [5.209, 3.935, 16.228], [9.236, 0.624, 23.583], [3.988, 8.638, 21.83], [0.486, 0.657, 21.631], [8.977, 4.676, 19.873], [3.957, 2.222, 18.046], [7.486, 5.917, 21.635], [5.811, 1.976, 19.743], [9.129, 8.674, 17.9], [9.237, 3.066, 23.643], [5.735, 5.876, 23.587], [3.979, 9.816, 17.941], [7.487, 1.92, 23.212], [0.835, 6.32, 19.354], [7.486, 8.638, 21.828], [2.236, 0.622, 23.582], [3.986, 1.916, 23.214], [9.425, 3.473, 18.268], [2.234, 10.08, 19.991], [4.701, 7.225, 17.535], [3.988, 4.773, 18.276], [3.918, 4.37, 15.932], [0.434, 9.722, 17.959], [7.453, 1.232, 15.622], [8.63, 7.843, 14.322], [5.958, 6.043, 16.424], [7.806, 6.386, 12.486], [7.948, 2.164, 16.468], [2.143, 2.029, 19.755], [8.321, 0.273, 15.114], [7.047, 4.189, 12.144], [1.024, 5.505, 13.975], [2.458, 7.377, 19.686], [1.984, 6.298, 15.579], [1.923, 0.38, 15.96], [0.585, 1.767, 15.594], [8.114, 5.012, 12.429], [7.825, 9.625, 14.605], [1.401, 7.067, 17.391], [3.971, 5.67, 15.411], [0.614, 2.178, 17.709], [2.644, 3.906, 16.203]]}, "structure_after_r2SCAN": {"cell_angstrom": [10.5, 10.5, 29.0], "elements": "O O O O O O Si O O O O Si O Si O O O O O O Si Si O O O Si O O Si Si O O Si O O O Si Si O O O Si O Si O Si O O O O O Si Si Si O O Si Si O Si O Si O Si O O O Si O O O Si O Hf Hf O O Hf O Hf Hf O O Hf O O Hf O O O O O Hf Hf Hf O O O O O O Hf O Hf O O O Hf O Hf O Hf Hf Hf O O Hf O O O O O O Hf O O O O O O O O Hf O O O Hf Hf O O Hf Hf O O O B O O Zr Zr O B O B O O O Zr O Zr B O O O O O", "tags": "0111001010010010101010111001010000101100101101000110011100100100110111011222112211222222211111112221222212221112211111212111122211211221212221111111111111111111111111", "positions_angstrom": [[5.513, 0.102, 5.666], [9.564, 0.972, 10.07], [9.384, 4.473, 12.524], [6.368, 6.941, 10.268], [1.048, 9.253, 6.43], [4.401, 6.578, 8.554], [4.334, 3.397, 9.752], [0.268, 1.223, 5.625], [5.723, 0.68, 12.603], [9.171, 1.807, 7.611], [7.974, 6.078, 5.497], [4.558, 1.77, 12.285], [6.774, 4.021, 6.475], [9.333, 6.546, 8.239], [8.279, -0.019, 12.093], [2.059, 8.61, 8.743], [9.968, 9.061, 10.519], [5.366, 3.629, 8.557], [9.54, 6.613, 9.87], [2.837, 3.448, 9.117], [5.17, 7.63, 9.443], [8.251, 4.642, 6.275], [4.623, 4.598, 10.794], [10.051, 7.564, 12.562], [4.828, 3.236, 12.992], [6.03, 10.327, 8.68], [4.247, 4.987, 6.512], [6.443, 10.473, 10.225], [10.263, 1.562, 8.764], [2.475, 8.416, 10.289], [8.074, 7.434, 7.684], [4.642, 2.486, 6.258], [9.298, 1.867, 5.991], [9.106, 3.44, 5.554], [0.396, 0.328, 12.355], [2.879, 0.58, 6.165], [6.709, 10.181, 11.802], [0.476, 4.187, 12.874], [4.71, 0.629, 8.139], [7.489, 8.835, 5.57], [3.119, 1.158, 12.764], [4.408, 0.924, 6.55], [1.456, 7.289, 10.84], [1.916, 0.635, 11.793], [7.22, 0.104, 7.627], [5.462, 4.505, 12.166], [5.75, 8.758, 8.443], [9.016, 5.047, 7.665], [2.831, 7.26, 6.609], [1.752, 1.737, 10.667], [2.358, 9.779, 11.103], [1.318, 0.357, 6.545], [1.547, 7.996, 7.336], [1.521, 3.226, 10.108], [0.665, 2.78, 13.652], [1.267, 4.177, 11.412], [7.268, 7.373, 6.25], [4.265, 6.544, 6.932], [6.463, 8.612, 12.236], [5.257, 3.793, 6.944], [1.049, 0.831, 8.082], [6.473, 7.038, 11.871], [5.643, 7.14, 6.29], [7.098, 10.354, 6.015], [4.562, 2.061, 10.673], [4.056, 8.118, 10.502], [0.276, 7.023, 7.618], [9.689, 10.446, 11.296], [5.404, 6.076, 12.64], [0.235, 3.089, 9.166], [8.124, 0.929, 5.353], [10.346, 7.542, 10.981], [2.402, 4.567, 19.515], [0.699, 1.708, 22.755], [0.7, 6.963, 22.753], [5.952, 2.861, 23.176], [2.698, 7.911, 14.933], [5.806, 3.224, 17.958], [9.453, 8.113, 23.178], [9.45, 9.548, 21.649], [0.744, 0.487, 19.04], [9.414, 9.782, 19.481], [2.444, 8.11, 23.179], [7.699, 6.964, 22.758], [7.699, 0.459, 21.168], [4.198, 0.459, 21.166], [2.449, 4.297, 21.656], [5.95, 8.112, 23.185], [9.45, 5.67, 23.126], [6.042, 4.577, 19.542], [5.915, 9.832, 19.515], [5.997, 7.183, 19.445], [5.97, 8.564, 17.936], [2.429, 8.993, 16.562], [7.715, 0.665, 19.079], [9.854, 7.683, 15.81], [7.703, 3.185, 21.362], [4.199, 5.71, 21.171], [0.702, 5.702, 21.173], [7.67, 9.787, 17.558], [0.701, 3.176, 21.364], [4.199, 6.961, 22.757], [5.946, 0.421, 23.123], [2.448, 9.546, 21.648], [9.161, 2.712, 15.802], [0.699, 8.426, 21.355], [2.452, 5.668, 23.128], [5.951, 4.301, 21.652], [7.536, 2.073, 17.327], [4.093, 0.582, 19.056], [7.378, 6.326, 14.724], [5.949, 9.549, 21.654], [9.453, 4.299, 21.655], [7.723, 5.921, 19.056], [7.399, 4.675, 17.403], [9.639, 7.015, 18.859], [2.499, 3.277, 17.86], [7.506, 7.249, 17.382], [2.447, 2.858, 23.184], [9.485, 1.783, 19.062], [4.2, 3.184, 21.367], [9.682, 0.1, 15.108], [0.714, 4.517, 17.58], [4.254, 6.089, 19.139], [5.456, 3.706, 15.827], [9.448, 0.418, 23.122], [4.2, 8.432, 21.368], [0.699, 0.452, 21.17], [9.234, 4.497, 19.43], [4.167, 2.021, 17.613], [7.698, 5.711, 21.174], [6.004, 1.788, 19.344], [9.336, 8.517, 17.567], [9.45, 2.86, 23.181], [5.948, 5.67, 23.126], [4.186, 9.635, 17.487], [7.7, 1.715, 22.751], [1.022, 6.09, 18.964], [7.698, 8.432, 21.367], [2.448, 0.416, 23.12], [4.198, 1.711, 22.752], [9.591, 3.317, 17.787], [2.438, 9.884, 19.528], [4.873, 7.034, 17.134], [4.197, 4.579, 17.821], [4.17, 4.152, 15.514], [0.642, 9.535, 17.551], [7.509, 1.039, 15.179], [8.844, 7.58, 14.171], [6.16, 5.8, 16.078], [7.92, 6.341, 12.231], [8.043, 1.962, 16.02], [2.324, 1.825, 19.258], [8.334, -0.037, 14.893], [7.064, 4.144, 12.027], [1.011, 5.37, 13.848], [2.628, 7.147, 19.378], [2.207, 6.081, 15.295], [2.046, 0.135, 15.512], [0.627, 1.451, 15.192], [8.154, 4.953, 12.254], [7.829, 9.266, 14.522], [1.696, 6.899, 17.065], [4.223, 5.465, 15.034], [0.775, 1.997, 17.222], [2.894, 3.698, 15.762]]}, "run_times": ["melt and quench of 2 cells with the learned potential PET-MAD, 64 runs (166 atoms): 2,030 to 6,661 s each on 4 vCPUs (AMD EPYC, Intel Xeon).", "r²SCAN relaxation, 127 runs (166 atoms): 93 to 760 s each on 16 vCPUs (AMD EPYC, Intel Xeon).", "HSE06 single point, 4 runs (166 atoms): 392 to 608 s each on 16 vCPUs (AMD EPYC)."]}